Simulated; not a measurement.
{"formula": "La2Ni3AuSn4", "space_group": "P-4m2", "property": "relaxed structure and formation energy", "method": {"name": "r²SCAN", "program": "dft", "known_error": "On alloys and other crystals with few anions or none in our tests, it missed measured formation enthalpies by 0.05 eV per atom and volumes by 1.5% on average. Its competing phases and elements may have used any of our builds. Put on one zero, their energies agreed within 0.13 meV per atom in nine of ten, but about one magnetic run in fifty ended in another state."}, "notes": ["A learned potential took the relaxation's first steps, and DFT finished it. No distortion of lower symmetry was looked for, except any that an order of spins or orbitals brings, so the crystal may be unstable against one.", "The values with spin–orbit coupling rest on a further run, with no atom moved. All the others leave it out.", "The hull is built from a list of measured and predicted phases of these elements, in the same method. Most of those were relaxed by a learned potential and then loosely by DFT, which in a few left the potential's cell as it was.", "In our tests the cohesive energies of 22 transition metals missed by 0.4 eV per atom on average, and a compound carries its elements' errors in proportion.", "The states at the Fermi level are averaged over about 0.1 eV.", "A label such as Ni1 counts that element's sites, in the structure's order.", "The formation energy is relative to double hcp La, ferromagnetic fcc Ni, fcc Au and grey Sn.", "Our list of phases has no other structure of this formula, so none was compared.", "r²SCAN puts grey tin, the reference for Sn, about 0.1 eV per atom too far below white tin, the metal (against the real difference in Mehl et al., arXiv:2010.07168). So a metal's formation energy can be about 0.1 eV too high for each Sn atom, as our fit to measured intermetallics also finds, with a wide scatter. That changes its energy above the hull only where elemental Sn is a competing phase."], "values": {"formation_energy_eV_per_atom": -0.601, "energy_above_hull_meV_per_atom": 23, "cohesive_energy_eV_per_atom": 4.43, "band_gap_eV": 0.0, "states_at_fermi_level_per_eV_per_atom": 0.49, "unenhanced_sommerfeld_coefficient_mJ_per_K2_per_mol_of_atoms": 1.16, "density_g_per_cm3": 8.82, "volume_Å3_per_atom": 21.2, "magnetic_order": "none", "formation_energy_with_spin_orbit_eV_per_atom": -0.606, "band_gap_with_spin_orbit_eV": 0.0, "states_at_fermi_level_with_spin_orbit_per_eV_per_atom": 0.49, "dimensions_of_bonding": 3, "is_polar": false, "nearest_neighbours_Å": {"Ni–Sn": 2.51, "Au–Sn": 2.69, "La–Sn": 3.38}, "neighbours": {"La": "8 Sn (4 at 3.38 and 4 at 3.47 Å), 6 Ni (2 at 3.43 and 4 at 3.48 Å) and 2 Au at 3.43 Å [1 more Sn at 4.04 Å]", "Ni1": "4 Sn at 2.69 Å, 4 Au at 3.19 Å and 4 La at 3.43 Å", "Ni2": "5 Sn (1 at 2.51 and 4 at 2.58 Å) and 4 La at 3.48 Å", "Au": "4 Sn at 2.69 Å, 4 Ni at 3.19 Å and 4 La at 3.43 Å", "Sn1 and Sn2": "4 Ni at 2.58 Å, 4 Sn at 3.19 Å and 4 La at 3.47 Å", "Sn3": "3 Ni (1 at 2.51 and 2 at 2.69 Å), 2 Au at 2.69 Å and 4 La at 3.38 Å [1 more La at 4.04 Å]"}, "lowest_mixture_of_other_formulas": [{"formula": "LaAuSn", "space_group": "P6_3mc", "share_of_atoms": 0.3, "formation_energy_eV_per_atom": -0.956, "structure_is_from": "the Materials Project"}, {"formula": "Ni3Sn2", "space_group": "Pnma", "share_of_atoms": 0.25, "formation_energy_eV_per_atom": -0.215, "structure_is_from": "the Materials Project"}, {"formula": "LaNi2Sn2", "space_group": "P2_1/m", "share_of_atoms": 0.25, "formation_energy_eV_per_atom": -0.578, "structure_is_from": "OQMD"}, {"formula": "LaNiSn2", "space_group": "Cmcm", "share_of_atoms": 0.2, "formation_energy_eV_per_atom": -0.698, "structure_is_from": "the Materials Project"}], "energy_above_that_mixture_meV_per_atom": 23}, "structure": {"cell": {"a": 4.509, "c": 10.424}, "sites": [["La", "2g", 0, 0.5, 0.2475], ["Ni", "1a", 0, 0, 0], ["Ni", "2g", 0, 0.5, 0.6193], ["Au", "1b", 0.5, 0.5, 0], ["Sn", "1c", 0.5, 0.5, 0.5], ["Sn", "1d", 0, 0, 0.5], ["Sn", "2g", 0, 0.5, 0.8598]], "relaxed_in": "r²SCAN", "before_relaxation": {"source": "a calculated one from the Alexandria database", "space_group": "P-4m2", "cell": {"a": 4.555, "c": 10.427}, "sites": [["La", "2g", 0, 0.5, 0.2468], ["Ni", "1a", 0, 0, 0], ["Ni", "2g", 0, 0.5, 0.618], ["Au", "1b", 0.5, 0.5, 0], ["Sn", "1c", 0.5, 0.5, 0.5], ["Sn", "1d", 0, 0, 0.5], ["Sn", "2g", 0, 0.5, 0.8587]]}}, "notes_on_the_results": {"notes": ["No lower state came from starting with parallel or opposed spins."]}, "run_times": {"relaxation_and_ground_state": ["The learned potential PET-OMat, first guess at the structure, which DFT may not use (10 atoms): 10 s on 4 vCPUs (AMD EPYC).", "r²SCAN single point, 8 runs: from 12 s (10 atoms, 75 k-points, spin-polarised) to 45 s (20 atoms, 72 k-points, spin-polarised, light settings) on 4 vCPUs (AMD EPYC), summing to 3.6 min.", "r²SCAN single point (20 atoms, 72 k-points, spin-polarised, light settings): 35 s on 16 vCPUs (AMD EPYC).", "r²SCAN relaxation (10 atoms, 192 k-points, 5 steps): 21 s on 16 vCPUs (AMD EPYC).", "r²SCAN single point with band energies (10 atoms, 216 k-points, bands at 121 k-points): 14 s on 16 vCPUs (AMD EPYC).", "r²SCAN single point with density of states (10 atoms, 147 k-points, 1,176-point k-mesh for the density of states): 14 s on 16 vCPUs (AMD EPYC).", "r²SCAN+SOC single point with density of states (10 atoms, 147 k-points, 1,176-point k-mesh for the density of states): 44 s on 16 vCPUs (AMD EPYC).", "Together these used 49 vCPU-minutes."]}}